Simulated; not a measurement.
{"step": "Mo(OH)Cl4* → MoOCl4* + H*", "face": "Mo₅Si₃(110)", "about": "Part of a network of reactions for the thermal atomic layer deposition of Mo5Si3 on itself. The slab was cut from the crystal at rev-vdW-DF2's lattice (a = 9.661, c = 4.905 Å), and is 6.8 Å thick, with its lowest 39% of atoms held and Si outermost. In rev-vdW-DF2 it had the lowest surface energy of 18 endings of 3 low-index faces that aren't polar, each in its smallest cell, at chemical potentials midway between those of the film's equilibria with its two neighbouring solids. In rev-vdW-DF2's tests of this slab with Cl, CO and an adatom, a finer k-mesh than the energies' moved an energy of adsorption by up to 0.01 eV (0.7%), a wider cell (where the site was the same) by 0.010 eV (0.5%), and more held layers by 0.11 eV (5.8%), where the percentages are of those energies' mean size.", "method": "Plane-wave PAW DFT in our DFT code. rev-vdW-DF2 made the structures and vibrations, from starts that learned potentials proposed, and r²SCAN+rVV10, optB88-vdW and RPBE are single points on those structures. optB88-vdW is close kin to rev-vdW-DF2, so their agreement shows little, and RPBE has no dispersion, so it binds large fragments too weakly. A star marks what is adsorbed. Each fragment is alone in its cell on a clean face, where a film that grows is crowded and rough. Energies are electronic, with no zero-point energy unless they say so. The slab is Mo30Si24, with its lowest 21 atoms held, in a cell of 1.01 nm² by 25 Å, with a dipole correction. Its k-mesh is 2×2 shifted for structures and 3×3 for energies, which are extrapolated from a Gaussian smearing of 0.2 eV. Each energy had a search for lower electronic states. rev-vdW-DF2's also tested for a magnet, and the other methods have spin only where it found one. Wavenumbers are with the slab held still, so by the reduced mass the stretch of a bond to one of its atoms is too low, by up to about half where that atom is much the lighter. Reactants and products are each at their lowest found, and apart, from runs that aren't among those timed here. For a metal complex that any cycle doses, a whole silane, H2, O2, O3 and N2O, that is only among the forms in which it lands from the gas. Atoms count as bonded within 1.22 times the sum of their covalent radii plus 0.1 Å, and hollows of different stacking aren't told apart.", "search": "The learned potential PET-MAD began 36 scans and 80 guesses with the bonds half made, and refined the lowest, which it also tried at 24 other places. Another learned potential climbed from 32 copies of the lowest tops. DFT tried 3 of the lowest paths, and a lower one may exist. Moves between sites and conformers are taken to be faster than the step. One calculator jumped between all these structures, which is the likely cause of any warning on its trajectory's energy.", "known_errors": ["Against 15 barriers of small molecules on Ru, Rh, Ir and NiAl, derived from measurements (three are those of functionals that match molecular beams, one of them RPBE), the mean absolute error was 0.41 eV (46% of the mean size) in rev-vdW-DF2, 0.50 (55%) in r²SCAN+rVV10, 0.35 (39%) in optB88-vdW and 0.16 (18%) in RPBE. On average rev-vdW-DF2 put the 7 from the gas 0.56 eV (77%) too low, the 5 splittings on the surface 0.29 eV (31%) too low and the 3 recombinations 0.28 eV (22%) too high. In rev-vdW-DF2, 29 differences between them of over 0.2 eV (0.87 on average) were 58% off, and 86% had the right sign. So rev-vdW-DF2 missed our pass mark (0.2 eV and 25%, with differences under 50% off and 85% right in sign). RPBE met it. Trends between faces are barely tested. No measured case had a halogen, a precursor or a large ligand, or was on Mo or a silicide.", "In all 26 whole reactions that were checked against tabulated enthalpies (of metal halides, carbonyls and RuO₄), all four methods put the way from the gaseous precursor to the film too far uphill, by a mean 1.6 to 1.9 eV a molecule (47% to 57% of the mean size). Their spread doesn't show this error, and how it's shared among the steps is unknown.", "A random 162 steps were searched again on PET-MAD alone, about three times as hard and from another seed. In rev-vdW-DF2 its top was over 0.1 eV lower (about 14% of a typical barrier) in 24, and that much higher in 11. Only 10 of the lower ones were converged saddles that lead to the products, and those were at most 0.5 eV lower.", "As a test of the program alone, VASP made r²SCAN+rVV10 single points on the same structures for 1099 steps of smaller fragments without spin. Its barriers differed from our DFT code's by a mean 0.004 eV (0.6% of their mean size), and by at most 0.03."], "outcome": "The top is a saddle that was converged on DFT's forces, with a negative curvature along its mode. DFT relaxations from its two sides gave the structures before and after it. Those could stop at 0.05 eV/Å, so either may be a shelf and no true minimum.", "top_above_the_reactants_eV": {"rev-vdW-DF2": 0.82, "r²SCAN+rVV10": 0.9, "optB88-vdW": 0.83, "RPBE": 0.87, "range": "0.08 eV, 9% of their mean size (0.08 eV without RPBE)"}, "reaction_energy_eV": {"rev-vdW-DF2": -0.16, "r²SCAN+rVV10": -0.09, "optB88-vdW": -0.18, "RPBE": -0.12, "range": "0.09 eV, 65% of their mean size (0.09 eV without RPBE)", "signs": "agree"}, "rates": {"about": "By transition-state theory, at kT/h over the highest in free energy of the top and the two sides, with no tunnelling, diffusion or count of equivalent paths. Where two fragments meet, a constant is per site, and is to be multiplied by both coverages. The adsorbate's atoms vibrate harmonically on a rigid slab, with imaginary modes and those under 50 cm⁻¹ raised to that, which understates the entropy of what is loosely bound.", "°C": [200, 300, 400], "forward": {"rev-vdW-DF2_zero_point_change_to_the_top_eV": -0.17, "rev-vdW-DF2_prefactor_over_the_top_at_300_°C_per_s": "6.3e+12", "log10_rate_constant_per_s": {"rev-vdW-DF2": [5.9, 7.1, 8.0], "r²SCAN+rVV10": [5.0, 6.4, 7.4], "optB88-vdW": [5.7, 7.0, 7.9], "RPBE": [5.3, 6.7, 7.6], "range": [0.9, 0.7, 0.6], "range_without_RPBE": [0.9, 0.7, 0.6]}}, "backward": {"rev-vdW-DF2_zero_point_change_to_the_top_eV": -0.06, "rev-vdW-DF2_prefactor_over_the_top_at_300_°C_per_s": "6.6e+12", "log10_rate_constant_per_s": {"rev-vdW-DF2": [3.0, 4.8, 6.0], "r²SCAN+rVV10": [2.8, 4.6, 5.9], "optB88-vdW": [2.5, 4.4, 5.7], "RPBE": [2.8, 4.6, 5.9], "range": [0.5, 0.4, 0.3], "range_without_RPBE": [0.5, 0.4, 0.3]}}}, "in_rev-vdW-DF2": {"apart": {"Mo(OH)Cl4*": "Mo to 3 Mo and 3 Si; Cl to 2 Mo (×2); Cl to 1 Si; O to 1 Si", "MoOCl4*": "Mo to 3 Mo and 3 Si; Cl to 2 Mo (×2); Cl to 1 Si; O to 1 Si", "H*": "H to 2 Mo"}, "along_the_path": {"before": {"eV_against_the_top_on_the_structures_mesh": -0.73, "parting_O6–H7_Å": 0.98, "bonded": "Mo to 3 Mo and 3 Si; Cl to 1 Si; Cl to 2 Mo (×2); O to 1 Si"}, "top": {"eV_against_the_top_on_the_structures_mesh": 0.0, "parting_O6–H7_Å": 1.38, "bonded": "Mo to 3 Mo and 3 Si; Cl to 1 Si; Cl to 2 Mo (×2); O to 1 Si; H to 1 Si"}, "after": {"eV_against_the_top_on_the_structures_mesh": -0.71, "parting_O6–H7_Å": 2.48, "bonded": "Mo to 3 Mo and 3 Si; Cl to 1 Si; Cl to 2 Mo (×2); O to 1 Si; H to 1 Si"}}, "at_the_top": {"bonds_to_the_slab_Å": {"Mo1–Si(s)": [2.6, 2.63, 2.65], "Mo1–Mo(s)": [3.19, 3.29, 3.34], "Cl2–Si(s)": [2.24], "Cl3–Mo(s)": [2.47, 2.54], "Cl5–Mo(s)": [2.47, 2.56], "O6–Si(s)": [1.69], "H7–Si(s)": [1.72]}, "own_bonds_Å": {"Mo1–Cl2": 2.57, "Mo1–Cl3": 2.58, "Mo1–Cl4": 2.35, "Mo1–Cl5": 2.62, "Mo1–O6": 2.13}, "bader_charge_e": -2.17, "bader_charges_e": {"Mo1": 1.17, "Cl2": -0.59, "Cl3": -0.51, "Cl4": -0.49, "Cl5": -0.52, "O6": -1.27, "H7": 0.05}, "work_function_eV": {"clean": 4.92, "with_it": 5.57}, "d_band_centre_of_the_bonded_atoms_when_clean_eV": -0.34, "largest_move_of_a_slab_atom_Å": 0.21, "wavenumbers_cm-1": "1360i 81 83 115 135 146 151 160 177 191 198 205 261 265 268 291 343 419 631 745 1240", "structure_Å": "Mo1 0.00 0.00 1.14; Cl2 -2.30 -0.27 2.25; Cl3 2.54 -0.46 1.13; Cl4 0.55 0.37 3.39; Cl5 -0.63 2.54 1.21; O6 0.00 -2.07 1.62; H7 1.03 -2.97 1.43; Mo(s) -0.66 -0.72 -2.05; Si(s) 0.97 1.07 -1.03; Mo(s) 1.95 -1.55 -1.01; Mo(s) -1.72 1.79 -0.88; Si(s) -2.29 -0.67 0.04; Si(s) -0.60 -2.34 0.06; Mo(s) 3.72 0.41 -0.94; Mo(s) 0.12 3.71 -0.94; Si(s) 1.45 -3.99 0.11"}}, "run_times": ["a search for a fragment's poses with the learned potential PET-MAD (61 atoms): 702 s on 16 vCPUs (Intel Xeon).", "a search for a step's saddles with the learned potential PET-MAD (61 atoms): 2,643 s on 16 vCPUs (Intel Xeon).", "rev-vdW-DF2 search for a saddle and its ends in our DFT code, with the learned potential PET-MAD choosing the steps, 2 runs (61 atoms): 313 to 1,009 s each on 16 vCPUs (Intel Xeon).", "rev-vdW-DF2 relaxation of a slab in our DFT code (54 atoms): 20 s on 16 vCPUs (AMD EPYC).", "rev-vdW-DF2 single point on a slab in our DFT code, with a search for lower electronic states, 3 runs (54 to 61 atoms): 17 to 283 s each on 16 vCPUs (AMD EPYC, Intel Xeon).", "r²SCAN+rVV10 single point on a slab in our DFT code, with a search for lower electronic states, 2 runs (54 to 61 atoms): 51 to 90 s each on 16 vCPUs (AMD EPYC).", "optB88-vdW single point on a slab in our DFT code, with a search for lower electronic states, 2 runs (54 to 61 atoms): 35 to 41 s each on 16 vCPUs (AMD EPYC, Intel Xeon).", "RPBE single point on a slab in our DFT code, with a search for lower electronic states, 2 runs (54 to 61 atoms): 35 to 41 s each on 16 vCPUs (AMD EPYC, Intel Xeon).", "searches for saddles and their ends with a learned potential, and not DFT (61 atoms): 32 s on one shared H100.", "rev-vdW-DF2 force constants of an adsorbate by finite differences in our DFT code, 2 runs (61 atoms): 199 to 215 s each on 16 vCPUs (AMD EPYC)."]}